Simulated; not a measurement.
{"formula": "Cr2PaTiO8", "space_group": "I-4m2", "property": "Bader charges", "method": {"name": "r²SCAN+U (U = 1 eV on Cr and 1.4 eV on Ti), with Bader's analysis of the density", "program": "our DFT code", "known_error": "In our tests on over 100 crystals, our DFT code's and VASP's mean charges of an element differed by 0.01 e in the median, and by about 0.3 e at most, in perchlorates, where our DFT code's match a calculation with all the electrons."}, "notes": ["Sites are numbered by element in the order of the structure's list, and are given only where an element's atoms differ by 0.05 e or more.", "A Bader charge is not an oxidation state: in a salt it's usually smaller, and in an alloy it also counts how the atoms share the space.", "Our own script averages the atoms' charges, and gives any maximum of the density on a bond between two like atoms of a non-metal or metalloid to those atoms.", "The values leave out spin–orbit coupling.", "The remaining notes are on the crystal's structure and ground state.", "Few compounds of Pa have been made, so a missing competing phase is likelier than usual.", "In our tests on oxides, the gap in r²SCAN with a U missed measured ones by 0.5 eV on average, and was about as often too wide as too narrow.", "r²SCAN+U can choose the wrong magnetic order, or give one to a crystal that really has none."], "structure": {"cell": {"a": 6.65, "c": 6.493}, "sites": [["Cr", "2a", 0, 0, 0], ["Cr", "2c", 0, 0.5, 0.25], ["Pa", "2b", 0, 0, 0.5], ["Ti", "2d", 0, 0.5, 0.75], ["O", "8i", 0.1955, 0, 0.1834], ["O", "8i", 0.3227, 0, 0.5314]], "relaxed_in": "r²SCAN+U (U = 1 eV on Cr and 1.4 eV on Ti)", "starting_structure": "a calculated one from the Alexandria database"}, "values": {"mean_charges_e": {"Cr": 1.89, "Pa": 3.04, "Ti": 2.42, "O": -1.15}, "charges_of_unlike_sites_e": {"Cr1": 1.99, "Cr2": 1.79}, "mean_basin_volumes_Å3": {"Cr": 9.5, "Pa": 14.6, "Ti": 7.1, "O": 12.9}}, "ground_state": {"method": "r²SCAN+U", "program": "our DFT code", "energy_above_hull_meV_per_atom": 267, "magnetic_order": "ferromagnetic"}, "notes_on_the_results": {"notes": ["The remaining notes are on the crystal's structure and ground state.", "The gap depends on the magnetic order: on the k-points of the final runs in r²SCAN+U, an order with opposed spins at +6.0 meV per Cr has a gap about 0.3 eV wider than the given order's."]}, "run_times": {"this_property": ["Our DFT code, r²SCAN+U single point with Bader charges (12 atoms, 256 k-points, spin-polarised): 55 s on 4 vCPUs (Intel Xeon)."]}}